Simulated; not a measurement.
{"formula": "AgPbAsS3", "space_group": "P2_1/c", "property": "point defect", "of": {"defect": "Sr on Ag's site"}, "method": {"name": "r²SCAN supercell at one k-point, searched from several starting structures in PBEsol, corrected for its size, and set against HSE06's band edges", "program": "VASP 6.6.1, with our DFT code for the band edges and the permittivity, and pydefect 0.10.1 for the correction"}, "notes": ["Charges from +1 to −1 were calculated, in a supercell of 48 atoms whose images lie 9.6 Å apart. There, at one mean-value k-point, away from Γ, VASP relaxed ten defect structures with PBEsol, and then, with r²SCAN, the best at each charge that the defect held. A relaxation stops, often at its first step in the second functional, once it is predicted to gain under 4 meV more in the first or 8 meV in the second, and that gain is counted. One that runs out of steps may have up to 50 meV left. The size correction (after Kumagai and Oba) uses a static permittivity of 19 to 32 by axis.", "The band edges are HSE06's, by our DFT code, 2.1 eV apart. Aligned by the mean electrostatic potential, HSE06's valence-band top lies 0.37 eV below r²SCAN's, and its conduction-band bottom 0.14 eV above r²SCAN's, whose gap is 1.58 eV with the supercell's settings. These values leave out spin–orbit coupling, which narrows the ground state's gap by 0.20 eV. Unless it is said below, a deep level stays put while those edges move, so its depth changes by that edge's shift.", "Only the nearest neighbours are listed, so longer bonds may be left out.", "The remaining notes are on the crystal's structure and ground state.", "r²SCAN puts Cu's and Ag's filled d levels too high, so such a compound's gap is typically 0.6 to 1.1 eV too narrow, and can close.", "With spin–orbit coupling a gap in r²SCAN is usually too narrow, so it needn't be nearer the real one than the gap without."], "caution": "Some of these results are doubtful; see the notes after them.", "structure": {"cell": {"a": 6.045, "b": 12.667, "c": 7.417, "beta": 90.12}, "sites": [["Ag", "4e", 0.1931, 0.2367, 0.3909], ["Pb", "4e", 0.2581, 0.5877, 0.3393], ["As", "4e", 0.2729, 0.5937, 0.8488], ["S", "4e", 0.0958, 0.1277, 0.6556], ["S", "4e", 0.2794, 0.0497, 0.1636], ["S", "4e", 0.381, 0.7159, 0.6434]], "relaxed_in": "r²SCAN", "starting_structure": "a measured one from the Crystallography Open Database"}, "values": {"stable_charges": null, "transition_levels": null, "formation_energy_with_fermi_level_at_valence_band_top_eV": null, "formation_energy_with_fermi_level_in_mid_gap_eV": null}, "ground_state": {"method": "r²SCAN", "program": "our DFT code", "energy_above_hull_meV_per_atom": 0, "magnetic_order": "none"}, "notes_on_the_results": {"notes": ["The defect's levels aren't settled, since at a charge of −1 the whole cell rearranged. Started from the same rearrangement, the perfect supercell gains nothing that matters in PBEsol, so the rearrangement is the defect's own, and reaches too far for this cell.", "The study goes on without counting those runs of the defect, so none of the numbers below is settled. That leaves no calculated state at a charge of −1, though one there may be stable. It may lie far lower, so any formation energy below may be far too high, and any charge beyond those that were calculated is a guess. As the Fermi level rises through the gap, the defect's charge goes from +1 to 0. (+1/0) lies 1.61 eV above the valence-band top and 0.47 eV below the conduction-band bottom: its electron traps itself on and around one Pb (one with 4 S neighbours), though it is at the point of spreading. That comes from the closed shell's own orbital, counted from the band edge, which avoids the self-interaction that spreads such a carrier. This level moves with that edge, so HSE06's shift is no part of its depth. In our tests an electron that spreads this far over its neighbours came out up to 1 eV deeper than in HSE06, where that charge often wasn't stable. A missing state could only deepen the donor level.", "At a charge of +1, it has 6 S at 2.86 to 3.20 Å, where Ag had 4 S at 2.47 to 2.96 Å, and lies 0.3 Å off the site. At a charge of 0 the defect has the trapped electron. 20% of its orbital is on one Pb, with 16% on another Pb, 14% in all on two As and 6% on one S, up to 5.9 Å away. The first Pb's 4 bonds to S, of 2.73 to 3.00 Å, change by between −0.09 and +0.29 Å. The Pb moves 0.34 Å relative to those neighbours.", "Formation energy, not settled: 0.84 eV with the Fermi level in mid-gap (−0.20 eV at the valence-band top and 1.41 eV at the conduction-band bottom), under the conditions of growth that favour the defect most, with chemical potentials, counted from the elements at 0 K, of −4.64 eV for Sr and −0.07 eV for Ag, in equilibrium with solid As₄S₄ from the Materials Project and solid SrPbS₂ from OQMD. Where the energy is below zero, the defect would form until it had moved the Fermi level.", "At a charge of 0 the defect can capture a hole from the valence-band top, which frees 1.61 eV. Its luminescence isn't settled, since its levels aren't, so these numbers are only for information. The atoms then move, by 7.8 amu^½ Å in mass-weighted distance, and give 0.39 eV to phonons, so the emission peaks at 1.22 eV. Of that relaxation, 0.05 eV is the correction for the cell's size, mostly for the ions' polarisation beyond it. The motion and its forces are only those within the cell. By the forces that set off that motion, the phonons' mean energy is 16 meV, and so the Huang–Rhys factor is 24. That makes the band 0.19 eV wide at half its height in the cold, and 0.34 eV at 300 K. The two states' parabolas cross 0.95 eV up, which is the classical barrier to capture without light. Any error in HSE06's gap passes into these energies.", "At a charge of −1 at least one starting structure didn't settle, or rearranged the whole cell, and is left out.", "These further numbers aren't settled. A state at a charge of −1 isn't counted, since the whole cell rearranged. If it is counted, then by r²SCAN's own states, at +1, 0 and −1, without the trapped one, (+1/−1) lies 0.55 eV below the conduction-band bottom.", "The remaining notes are on the crystal's structure and ground state.", "The ground state's band edges weren't searched for again with spin–orbit coupling, so its gap with that may be too wide."], "on_the_method": {"known_error": "Twenty donors' levels were 0.15 eV from measured ones on average, but the seven deeper than 0.1 eV were 0.4 off and the worst 1.4; formation energies were 0.5 eV off for Schottky and Frenkel pairs, nearly all in halides, and a like calculation of neutral oxygen vacancies was 0.8 eV off."}}, "run_times": {"this_property": ["Our DFT code, r²SCAN single point (24 atoms, 18 k-points): 18 s on 4 vCPUs (Intel Xeon).", "Our DFT code, HSE06 single point with band energies (24 atoms, 18 k-points, bands at 3 k-points): 1.7 min on 32 vCPUs (Intel Xeon).", "Our DFT code, r²SCAN single point with band energies (24 atoms, 32 k-points, bands at 4 k-points): 9 s on 16 vCPUs (Intel Xeon).", "Our DFT code, r²SCAN DFPT Γ-point phonons, permittivity and Born charges with their ground state (24 atoms, 36 k-points, further k-points of its own for the field's response): 3.0 min on 16 vCPUs (Intel Xeon).", "pydefect, finite-size charge corrections, 13 runs: 2 to 4 s each on 4 vCPUs, summing to 32 s.", "Its runs, timed or not, include those on the perfect crystal, and any on an element, but not those behind its hull of competing phases."]}}